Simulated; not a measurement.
{"material": "amorphous Ta₀.₈Hf₀.₂O₂.₀₆N₀.₂₃ on 4H-SiC", "family": "amorphous insulators on GaN and silicon carbide", "design": {"channel": "4H-SiC", "host": "Ta", "guest": "Hf", "share": 0.2, "nitrogen": 0.1}, "what": "one periodic stack of amorphous Ta₀.₈Hf₀.₂O₂.₀₆N₀.₂₃ and 4H-SiC(0001), with two interfaces", "formula": "Hf6Ta24C120H24N8O72Si120", "method": "Quenched from the melt with the learned potential PET-MAD, and partly relaxed in r²SCAN with the channel's inner planes held. The barriers use this stack's line-up, HSE06 edges for the channel, and dielectric-dependent PBE0 edges for the vibrating glass. The channel is two mirrored halves, whose backs are capped with hydrogen and face each other across a gap.", "check_against_measurements": {"summary": "Barriers for holes were compared with 18 photoemission values from three groups, mostly of simple oxides on GaN. A change of insulator within one group's values was 0.63 eV off, against 1.03 eV for predicting no change, but among the metal oxides alone it was hardly better than predicting no change. Barriers for electrons failed the same check (1.6 eV off, no better than no change), and oxynitrides, the interface's own dipole and the other properties are unchecked.", "properties": {"barrier for holes": {"bar": "missed, with an error in a change of 0.63 eV, where 0.5 was allowed and predicting no change gives 1.03", "least_change_taken_as_resolved": "0.65 eV"}}, "failed": {"barrier for electrons": "an error in a change of 1.63 eV, against a bar of 0.50 and 1.60 for predicting no change"}}, "known_limit": "Against 12 measured cases on GaN and SiC, ten of this method's conduction edges were within about 0.8 eV, as often high as low. MgO's was about 3 eV too low, and that of an oxide of Al and Ti 1.5 eV too high. So a change in the barrier for electrons between insulators was no better than predicting none.", "caveats": ["By our own rule, a cell is partly crystallised if its cations' strongest Bragg peak is over half a perfect crystal's. Glassy ones have 0.15 to 0.4 of it, and some lie between.", "The hybrid's gaps of these glasses can miss those of real films by about 2 eV either way. Silica's is 9.9 eV against a measured 8.9 (Afanas'ev and Stesmans, 2000), and MgO's barriers on GaN are 2.3 eV for holes and 0.1 for electrons, against a measured 1.2 and 2.8 (Supardan and colleagues, 2019)."], "quench_ps": 13.8, "partly_crystallised": false, "strongest_bragg_peak_of_the_cations": 0.333, "barriers_ev": {"electrons": 0.451, "holes": 1.474}, "r2scan_gap_at_one_k_point_ev": 2.402, "largest_force_left_ev_angstrom": 0.205, "structure_from_learned_potential": {"lattice_angstrom": [[9.228, 5.328, 0.0], [-9.228, 5.328, 0.0], [0.0, 0.0, 45.883]], "sites_fractional": [["Si", 0.9991, 0.5047, 0.5969], ["Si", 0.1602, 0.8337, 0.5979], ["Si", 0.9999, 0.0013, 0.597], ["Si", 0.1631, 0.3312, 0.5987], ["Si", 0.3272, 0.6699, 0.5974], ["Si", 0.3305, 0.169, 0.5979], ["Si", 0.4975, 0.5039, 0.5974], ["Si", 0.6627, 0.8404, 0.5986], ["Si", 0.4934, 0.0009, 0.5958], ["Si", 0.6671, 0.3422, 0.5973], ["Si", 0.8335, 0.6698, 0.5944], ["Si", 0.8293, 0.1687, 0.5994], ["C", 0.1638, 0.6705, 0.5827], ["C", 0.3278, 0.0009, 0.5839], ["C", 0.1646, 0.1676, 0.5832], ["C", 0.3297, 0.5015, 0.5849], ["C", 0.4964, 0.8348, 0.5833], ["C", 0.4977, 0.3366, 0.584], ["C", 0.6641, 0.6717, 0.5841], ["C", 0.8324, 0.0036, 0.5848], ["C", 0.6642, 0.1707, 0.5846], ["C", 0.8328, 0.5025, 0.5823], ["C", 0.9986, 0.8365, 0.5826], ["C", 0.9968, 0.3339, 0.5851], ["Si", 0.1663, 0.6676, 0.5423], ["Si", 0.3319, 0.9998, 0.5426], ["Si", 0.1662, 0.1668, 0.5425], ["Si", 0.3324, 0.5, 0.543], ["Si", 0.4993, 0.8332, 0.5424], ["Si", 0.4994, 0.3338, 0.5427], ["Si", 0.6658, 0.6678, 0.5426], ["Si", 0.8333, 0.0009, 0.543], ["Si", 0.6667, 0.1678, 0.5428], ["Si", 0.8334, 0.5001, 0.5419], ["Si", 0.0003, 0.8341, 0.5419], ["Si", 0.9992, 0.3329, 0.5432], ["C", 0.1667, 0.5, 0.5288], ["C", 0.3333, 0.8333, 0.5288], ["C", 0.1667, 1.0, 0.5288], ["C", 0.3333, 0.3333, 0.5288], ["C", 0.5, 0.6667, 0.5288], ["C", 0.5, 0.1667, 0.5288], ["C", 0.6667, 0.5, 0.5288], ["C", 0.8333, 0.8333, 0.5288], ["C", 0.6667, 1.0, 0.5288], ["C", 0.8333, 0.3333, 0.5288], ["C", 0.0, 0.6667, 0.5288], ["C", 0.0, 0.1667, 0.5288], ["Si", 0.1667, 0.5, 0.4875], ["Si", 0.3333, 0.8333, 0.4875], ["Si", 0.1667, 1.0, 0.4875], ["Si", 0.3333, 0.3333, 0.4875], ["Si", 0.5, 0.6667, 0.4875], ["Si", 0.5, 0.1667, 0.4875], ["Si", 0.6667, 0.5, 0.4875], ["Si", 0.8333, 0.8333, 0.4875], ["Si", 0.6667, 1.0, 0.4875], ["Si", 0.8333, 0.3333, 0.4875], ["Si", 0.0, 0.6667, 0.4875], ["Si", 0.0, 0.1667, 0.4875], ["C", 0.1667, 0.6667, 0.4738], ["C", 0.3333, 0.0, 0.4738], ["C", 0.1667, 0.1667, 0.4738], ["C", 0.3333, 0.5, 0.4738], ["C", 0.5, 0.8333, 0.4738], ["C", 0.5, 0.3333, 0.4738], ["C", 0.6667, 0.6667, 0.4738], ["C", 0.8333, 0.0, 0.4738], ["C", 0.6667, 0.1667, 0.4738], ["C", 0.8333, 0.5, 0.4738], ["C", 0.0, 0.8333, 0.4738], ["C", 0.0, 0.3333, 0.4738], ["Si", 0.1667, 0.6667, 0.4326], ["Si", 0.3333, 0.0, 0.4326], ["Si", 0.1667, 0.1667, 0.4326], ["Si", 0.3333, 0.5, 0.4326], ["Si", 0.5, 0.8333, 0.4326], ["Si", 0.5, 0.3333, 0.4326], ["Si", 0.6667, 0.6667, 0.4326], ["Si", 0.8333, 0.0, 0.4326], ["Si", 0.6667, 0.1667, 0.4326], ["Si", 0.8333, 0.5, 0.4326], ["Si", 0.0, 0.8333, 0.4326], ["Si", 0.0, 0.3333, 0.4326], ["C", 1.0, 0.5, 0.419], ["C", 0.1667, 0.8333, 0.419], ["C", 0.0, 0.0, 0.419], ["C", 0.1667, 0.3333, 0.419], ["C", 0.3333, 0.6667, 0.419], ["C", 0.3333, 0.1667, 0.419], ["C", 0.5, 0.5, 0.419], ["C", 0.6667, 0.8333, 0.419], ["C", 0.5, 1.0, 0.419], ["C", 0.6667, 0.3333, 0.419], ["C", 0.8333, 0.6667, 0.419], ["C", 0.8333, 0.1667, 0.419], ["Si", 1.0, 0.5, 0.3778], ["Si", 0.1667, 0.8333, 0.3778], ["Si", 0.0, 0.0, 0.3778], ["Si", 0.1667, 0.3333, 0.3778], ["Si", 0.3333, 0.6667, 0.3778], ["Si", 0.3333, 0.1667, 0.3778], ["Si", 0.5, 0.5, 0.3778], ["Si", 0.6667, 0.8333, 0.3778], ["Si", 0.5, 1.0, 0.3778], ["Si", 0.6667, 0.3333, 0.3778], ["Si", 0.8333, 0.6667, 0.3778], ["Si", 0.8333, 0.1667, 0.3778], ["C", 0.1667, 0.6667, 0.364], ["C", 0.3333, 0.0, 0.364], ["C", 0.1667, 0.1667, 0.364], ["C", 0.3333, 0.5, 0.364], ["C", 0.5, 0.8333, 0.364], ["C", 0.5, 0.3333, 0.364], ["C", 0.6667, 0.6667, 0.364], ["C", 0.8333, 0.0, 0.364], ["C", 0.6667, 0.1667, 0.364], ["C", 0.8333, 0.5, 0.364], ["C", 0.0, 0.8333, 0.364], ["C", 0.0, 0.3333, 0.364], ["H", 0.1667, 0.6667, 0.3407], ["H", 0.3333, 0.0, 0.3407], ["H", 0.1667, 0.1667, 0.3407], ["H", 0.3333, 0.5, 0.3407], ["H", 0.5, 0.8333, 0.3407], ["H", 0.5, 0.3333, 0.3407], ["H", 0.6667, 0.6667, 0.3407], ["H", 0.8333, 0.0, 0.3407], ["H", 0.6667, 0.1667, 0.3407], ["H", 0.8333, 0.5, 0.3407], ["H", 0.0, 0.8333, 0.3407], ["H", 0.0, 0.3333, 0.3407], ["Si", 0.9972, 0.5007, 0.9999], ["Si", 0.1667, 0.8349, 0.0014], ["Si", 0.0016, 0.0026, 0.0003], ["Si", 0.1662, 0.3325, 0.0], ["Si", 0.3365, 0.6689, 0.9982], ["Si", 0.3345, 0.1696, 1.0], ["Si", 0.5015, 0.5045, 0.9991], ["Si", 0.6674, 0.8368, 0.0003], ["Si", 0.4983, 0.0032, 0.9986], ["Si", 0.6688, 0.333, 0.9996], ["Si", 0.8395, 0.6748, 0.9993], ["Si", 0.8388, 0.1702, 0.0022], ["C", 0.168, 0.6667, 0.0125], ["C", 0.3344, 0.003, 0.0137], ["C", 0.1678, 0.1684, 0.014], ["C", 0.3337, 0.5011, 0.0128], ["C", 0.4998, 0.8369, 0.0129], ["C", 0.5028, 0.3373, 0.0127], ["C", 0.6684, 0.6693, 0.0128], ["C", 0.8346, 0.0012, 0.014], ["C", 0.6675, 0.1663, 0.0134], ["C", 0.8322, 0.5031, 0.0133], ["C", 0.0021, 0.8374, 0.0148], ["C", 0.0037, 0.3378, 0.0145], ["Si", 0.1671, 0.6662, 0.0544], ["Si", 0.3337, 0.0006, 0.0549], ["Si", 0.1669, 0.1668, 0.055], ["Si", 0.3332, 0.5002, 0.0544], ["Si", 0.4997, 0.8342, 0.0544], ["Si", 0.5007, 0.3345, 0.0544], ["Si", 0.6669, 0.6667, 0.0545], ["Si", 0.8334, 0.9998, 0.0551], ["Si", 0.6663, 0.1662, 0.0548], ["Si", 0.8329, 0.5007, 0.0546], ["Si", 0.0002, 0.8341, 0.0553], ["Si", 0.0011, 0.3346, 0.0552], ["C", 0.1667, 0.5, 0.0685], ["C", 0.3333, 0.8333, 0.0685], ["C", 0.1667, 1.0, 0.0685], ["C", 0.3333, 0.3333, 0.0685], ["C", 0.5, 0.6667, 0.0685], ["C", 0.5, 0.1667, 0.0685], ["C", 0.6667, 0.5, 0.0685], ["C", 0.8333, 0.8333, 0.0685], ["C", 0.6667, 1.0, 0.0685], ["C", 0.8333, 0.3333, 0.0685], ["C", 0.0, 0.6667, 0.0685], ["C", 0.0, 0.1667, 0.0685], ["Si", 0.1667, 0.5, 0.1098], ["Si", 0.3333, 0.8333, 0.1098], ["Si", 0.1667, 1.0, 0.1098], ["Si", 0.3333, 0.3333, 0.1098], ["Si", 0.5, 0.6667, 0.1098], ["Si", 0.5, 0.1667, 0.1098], ["Si", 0.6667, 0.5, 0.1098], ["Si", 0.8333, 0.8333, 0.1098], ["Si", 0.6667, 1.0, 0.1098], ["Si", 0.8333, 0.3333, 0.1098], ["Si", 0.0, 0.6667, 0.1098], ["Si", 0.0, 0.1667, 0.1098], ["C", 0.1667, 0.6667, 0.1235], ["C", 0.3333, 0.0, 0.1235], ["C", 0.1667, 0.1667, 0.1235], ["C", 0.3333, 0.5, 0.1235], ["C", 0.5, 0.8333, 0.1235], ["C", 0.5, 0.3333, 0.1235], ["C", 0.6667, 0.6667, 0.1235], ["C", 0.8333, 0.0, 0.1235], ["C", 0.6667, 0.1667, 0.1235], ["C", 0.8333, 0.5, 0.1235], ["C", 0.0, 0.8333, 0.1235], ["C", 0.0, 0.3333, 0.1235], ["Si", 0.1667, 0.6667, 0.1646], ["Si", 0.3333, 0.0, 0.1646], ["Si", 0.1667, 0.1667, 0.1646], ["Si", 0.3333, 0.5, 0.1646], ["Si", 0.5, 0.8333, 0.1646], ["Si", 0.5, 0.3333, 0.1646], ["Si", 0.6667, 0.6667, 0.1646], ["Si", 0.8333, 0.0, 0.1646], ["Si", 0.6667, 0.1667, 0.1646], ["Si", 0.8333, 0.5, 0.1646], ["Si", 0.0, 0.8333, 0.1646], ["Si", 0.0, 0.3333, 0.1646], ["C", 1.0, 0.5, 0.1782], ["C", 0.1667, 0.8333, 0.1782], ["C", 0.0, 0.0, 0.1782], ["C", 0.1667, 0.3333, 0.1782], ["C", 0.3333, 0.6667, 0.1782], ["C", 0.3333, 0.1667, 0.1782], ["C", 0.5, 0.5, 0.1782], ["C", 0.6667, 0.8333, 0.1782], ["C", 0.5, 1.0, 0.1782], ["C", 0.6667, 0.3333, 0.1782], ["C", 0.8333, 0.6667, 0.1782], ["C", 0.8333, 0.1667, 0.1782], ["Si", 1.0, 0.5, 0.2195], ["Si", 0.1667, 0.8333, 0.2195], ["Si", 0.0, 0.0, 0.2195], ["Si", 0.1667, 0.3333, 0.2195], ["Si", 0.3333, 0.6667, 0.2195], ["Si", 0.3333, 0.1667, 0.2195], ["Si", 0.5, 0.5, 0.2195], ["Si", 0.6667, 0.8333, 0.2195], ["Si", 0.5, 1.0, 0.2195], ["Si", 0.6667, 0.3333, 0.2195], ["Si", 0.8333, 0.6667, 0.2195], ["Si", 0.8333, 0.1667, 0.2195], ["C", 0.1667, 0.6667, 0.2332], ["C", 0.3333, 0.0, 0.2332], ["C", 0.1667, 0.1667, 0.2332], ["C", 0.3333, 0.5, 0.2332], ["C", 0.5, 0.8333, 0.2332], ["C", 0.5, 0.3333, 0.2332], ["C", 0.6667, 0.6667, 0.2332], ["C", 0.8333, 0.0, 0.2332], ["C", 0.6667, 0.1667, 0.2332], ["C", 0.8333, 0.5, 0.2332], ["C", 0.0, 0.8333, 0.2332], ["C", 0.0, 0.3333, 0.2332], ["H", 0.1667, 0.6667, 0.2566], ["H", 0.3333, 0.0, 0.2566], ["H", 0.1667, 0.1667, 0.2566], ["H", 0.3333, 0.5, 0.2566], ["H", 0.5, 0.8333, 0.2566], ["H", 0.5, 0.3333, 0.2566], ["H", 0.6667, 0.6667, 0.2566], ["H", 0.8333, 0.0, 0.2566], ["H", 0.6667, 0.1667, 0.2566], ["H", 0.8333, 0.5, 0.2566], ["H", 0.0, 0.8333, 0.2566], ["H", 0.0, 0.3333, 0.2566], ["O", 0.13, 0.5018, 0.6829], ["O", 0.9534, 0.6945, 0.8505], ["O", 0.8053, 0.1537, 0.6355], ["Ta", 0.4192, 0.8195, 0.717], ["O", 0.1858, 0.2977, 0.7435], ["Ta", 0.0823, 0.6164, 0.7713], ["O", 0.1235, 0.5765, 0.875], ["O", 0.2381, 0.7706, 0.7433], ["N", 0.1542, 0.2378, 0.9088], ["O", 0.3485, 0.397, 0.8013], ["O", 0.7693, 0.7043, 0.6778], ["O", 0.1597, 0.3094, 0.6337], ["Ta", 0.668, 0.4791, 0.7691], ["O", 0.5048, 0.1857, 0.8423], ["O", 0.3235, 0.1688, 0.6332], ["O", 0.0269, 0.3833, 0.9216], ["Ta", 0.4126, 0.0983, 0.9337], ["Ta", 0.666, 0.5229, 0.656], ["O", 0.7673, 0.3966, 0.909], ["O", 0.6262, 0.8342, 0.8009], ["O", 0.3597, 0.6745, 0.9628], ["O", 0.5993, 0.4042, 0.6877], ["N", 0.9986, 0.006, 0.9624], ["O", 0.5726, 0.323, 0.7415], ["O", 0.279, 0.6084, 0.7798], ["O", 0.3852, 0.1279, 0.7916], ["O", 0.93, 0.9233, 0.8479], ["O", 0.6065, 0.0005, 0.8438], ["Ta", 0.3831, 0.2664, 0.8216], ["O", 0.8004, 0.3751, 0.8534], ["O", 0.513, 0.514, 0.634], ["N", 0.0423, 0.9832, 0.6898], ["O", 0.5858, 0.8974, 0.6905], ["O", 0.6743, 0.8012, 0.8639], ["Ta", 0.2788, 0.9515, 0.7656], ["O", 0.837, 0.671, 0.6301], ["O", 0.4223, 0.0222, 0.7303], ["O", 0.1625, 0.3126, 0.9638], ["O", 0.6583, 0.8302, 0.9645], ["O", 0.0374, 0.531, 0.8093], ["Hf", 0.1738, 0.1664, 0.6603], ["O", 0.1379, 0.8222, 0.6338], ["O", 0.0107, 0.9928, 0.6332], ["O", 0.1176, 0.8039, 0.7855], ["N", 0.368, 0.5327, 0.9073], ["O", 0.1206, 0.3321, 0.8584], ["Ta", 0.7325, 0.993, 0.7697], ["O", 0.2319, 0.9742, 0.9192], ["Ta", 0.538, 0.0731, 0.8116], ["O", 0.5338, 0.8565, 0.9101], ["Ta", 0.167, 0.4389, 0.8926], ["O", 0.8497, 0.0993, 0.8626], ["O", 0.6766, 0.3127, 0.964], ["O", 0.6039, 0.3909, 0.8045], ["O", 0.4818, 0.0121, 0.9625], ["O", 0.9543, 0.9698, 0.9066], ["O", 0.009, 0.5215, 0.632], ["Hf", 0.0608, 0.1232, 0.8685], ["O", 0.4632, 0.2842, 0.9122], ["N", 0.8044, 0.1346, 0.9174], ["N", 0.6907, 0.1331, 0.7842], ["O", 0.1658, 0.0275, 0.7489], ["Ta", 0.8351, 0.3346, 0.9385], ["O", 0.8882, 0.0493, 0.7401], ["O", 0.866, 0.1872, 0.9669], ["O", 0.4454, 0.3779, 0.8579], ["O", 0.0519, 0.4718, 0.7413], ["Ta", 0.6334, 0.0146, 0.6568], ["O", 0.8794, 0.5648, 0.7657], ["Ta", 0.1566, 0.6555, 0.6593], ["O", 0.3082, 0.6742, 0.6325], ["O", 0.398, 0.906, 0.7942], ["Ta", 0.9856, 0.144, 0.9358], ["Hf", 0.8482, 0.762, 0.88], ["O", 0.4915, 0.5127, 0.9625], ["Ta", 0.5224, 0.7092, 0.9357], ["N", 0.5851, 0.5963, 0.7691], ["Hf", 0.3403, 0.344, 0.9361], ["Ta", 0.4396, 0.6071, 0.7943], ["Ta", 0.1772, 0.44, 0.7186], ["Ta", 0.7692, 0.9464, 0.8326], ["O", 0.3089, 0.8053, 0.6836], ["O", 0.6018, 0.1502, 0.6818], ["O", 0.6789, 0.3787, 0.6325], ["Ta", 0.9647, 0.8205, 0.6641], ["O", 0.019, 0.6958, 0.6806], ["O", 0.6576, 0.6908, 0.9124], ["O", 0.4881, 0.9954, 0.6318], ["O", 0.567, 0.8744, 0.747], ["O", 0.555, 0.1197, 0.8972], ["O", 0.3244, 0.1873, 0.694], ["Hf", 0.5173, 0.587, 0.8716], ["Ta", 0.6639, 0.0276, 0.8894], ["O", 0.6544, 0.8657, 0.6338], ["O", 0.4359, 0.6201, 0.8357], ["Ta", 0.0735, 0.1058, 0.7254], ["O", 0.8841, 0.0356, 0.7997], ["N", 0.3459, 0.1825, 0.9626], ["Ta", 0.9767, 0.5393, 0.8471], ["O", 0.9615, 0.7249, 0.9097], ["O", 0.868, 0.7059, 0.9642], ["O", 0.1093, 0.2577, 0.6938], ["O", 0.3576, 0.6154, 0.7192], ["Hf", 0.6129, 0.3362, 0.8756], ["O", 0.207, 0.138, 0.8393], ["Ta", 0.0279, 0.8539, 0.9403], ["O", 0.1573, 0.8334, 0.966], ["O", 0.6912, 0.5552, 0.8708], ["O", 0.9695, 0.4858, 0.9647], ["Ta", 0.4987, 0.2092, 0.7068]]}, "structure_after_r2scan": {"lattice_angstrom": [[9.228, 5.328, 0.0], [-9.228, 5.328, 0.0], [0.0, 0.0, 45.883]], "sites_fractional": [["Si", 0.0002, 0.5014, 0.5972], ["Si", 0.1605, 0.8297, 0.5979], ["Si", 0.9996, 0.9969, 0.5967], ["Si", 0.1631, 0.3273, 0.5986], ["Si", 0.3281, 0.6663, 0.5969], ["Si", 0.3317, 0.1663, 0.5978], ["Si", 0.498, 0.5014, 0.597], ["Si", 0.6631, 0.836, 0.5976], ["Si", 0.4941, 0.9973, 0.5958], ["Si", 0.6677, 0.3387, 0.597], ["Si", 0.833, 0.6665, 0.5943], ["Si", 0.8301, 0.1655, 0.5987], ["C", 0.1643, 0.6673, 0.5828], ["C", 0.3285, 0.9981, 0.5841], ["C", 0.1649, 0.1642, 0.5832], ["C", 0.3299, 0.4982, 0.5848], ["C", 0.4966, 0.8318, 0.583], ["C", 0.4985, 0.3342, 0.584], ["C", 0.6644, 0.6686, 0.5837], ["C", 0.8329, 0.0006, 0.5845], ["C", 0.6644, 0.1678, 0.5845], ["C", 0.8338, 0.4999, 0.5825], ["C", 0.9985, 0.8327, 0.5826], ["C", 0.9974, 0.3314, 0.585], ["Si", 0.1662, 0.6671, 0.5423], ["Si", 0.3318, 0.9992, 0.5427], ["Si", 0.1663, 0.1661, 0.5425], ["Si", 0.3325, 0.4992, 0.5429], ["Si", 0.4992, 0.8327, 0.5423], ["Si", 0.4995, 0.3333, 0.5426], ["Si", 0.6659, 0.6673, 0.5424], ["Si", 0.8335, 0.0004, 0.5428], ["Si", 0.6667, 0.1673, 0.5428], ["Si", 0.8337, 0.4997, 0.542], ["Si", 0.0003, 0.8334, 0.5419], ["Si", 0.9993, 0.3325, 0.5431], ["C", 0.1667, 0.5, 0.5288], ["C", 0.3333, 0.8333, 0.5288], ["C", 0.1667, 1.0, 0.5288], ["C", 0.3333, 0.3333, 0.5288], ["C", 0.5, 0.6667, 0.5288], ["C", 0.5, 0.1667, 0.5288], ["C", 0.6667, 0.5, 0.5288], ["C", 0.8333, 0.8333, 0.5288], ["C", 0.6667, 1.0, 0.5288], ["C", 0.8333, 0.3333, 0.5288], ["C", 0.0, 0.6667, 0.5288], ["C", 0.0, 0.1667, 0.5288], ["Si", 0.1667, 0.5, 0.4875], ["Si", 0.3333, 0.8333, 0.4875], ["Si", 0.1667, 1.0, 0.4875], ["Si", 0.3333, 0.3333, 0.4875], ["Si", 0.5, 0.6667, 0.4875], ["Si", 0.5, 0.1667, 0.4875], ["Si", 0.6667, 0.5, 0.4875], ["Si", 0.8333, 0.8333, 0.4875], ["Si", 0.6667, 1.0, 0.4875], ["Si", 0.8333, 0.3333, 0.4875], ["Si", 0.0, 0.6667, 0.4875], ["Si", 0.0, 0.1667, 0.4875], ["C", 0.1667, 0.6667, 0.4738], ["C", 0.3333, 0.0, 0.4738], ["C", 0.1667, 0.1667, 0.4738], ["C", 0.3333, 0.5, 0.4738], ["C", 0.5, 0.8333, 0.4738], ["C", 0.5, 0.3333, 0.4738], ["C", 0.6667, 0.6667, 0.4738], ["C", 0.8333, 0.0, 0.4738], ["C", 0.6667, 0.1667, 0.4738], ["C", 0.8333, 0.5, 0.4738], ["C", 0.0, 0.8333, 0.4738], ["C", 0.0, 0.3333, 0.4738], ["Si", 0.1667, 0.6667, 0.4326], ["Si", 0.3333, 0.0, 0.4326], ["Si", 0.1667, 0.1667, 0.4326], ["Si", 0.3333, 0.5, 0.4326], ["Si", 0.5, 0.8333, 0.4326], ["Si", 0.5, 0.3333, 0.4326], ["Si", 0.6667, 0.6667, 0.4326], ["Si", 0.8333, 0.0, 0.4326], ["Si", 0.6667, 0.1667, 0.4326], ["Si", 0.8333, 0.5, 0.4326], ["Si", 0.0, 0.8333, 0.4326], ["Si", 0.0, 0.3333, 0.4326], ["C", 1.0, 0.5, 0.419], ["C", 0.1667, 0.8333, 0.419], ["C", 0.0, 0.0, 0.419], ["C", 0.1667, 0.3333, 0.419], ["C", 0.3333, 0.6667, 0.419], ["C", 0.3333, 0.1667, 0.419], ["C", 0.5, 0.5, 0.419], ["C", 0.6667, 0.8333, 0.419], ["C", 0.5, 1.0, 0.419], ["C", 0.6667, 0.3333, 0.419], ["C", 0.8333, 0.6667, 0.419], ["C", 0.8333, 0.1667, 0.419], ["Si", 1.0, 0.5, 0.3778], ["Si", 0.1667, 0.8333, 0.3778], ["Si", 0.0, 0.0, 0.3778], ["Si", 0.1667, 0.3333, 0.3778], ["Si", 0.3333, 0.6667, 0.3778], ["Si", 0.3333, 0.1667, 0.3778], ["Si", 0.5, 0.5, 0.3778], ["Si", 0.6667, 0.8333, 0.3778], ["Si", 0.5, 1.0, 0.3778], ["Si", 0.6667, 0.3333, 0.3778], ["Si", 0.8333, 0.6667, 0.3778], ["Si", 0.8333, 0.1667, 0.3778], ["C", 0.1667, 0.6667, 0.364], ["C", 0.3333, 0.0, 0.364], ["C", 0.1667, 0.1667, 0.364], ["C", 0.3333, 0.5, 0.364], ["C", 0.5, 0.8333, 0.364], ["C", 0.5, 0.3333, 0.364], ["C", 0.6667, 0.6667, 0.364], ["C", 0.8333, 0.0, 0.364], ["C", 0.6667, 0.1667, 0.364], ["C", 0.8333, 0.5, 0.364], ["C", 0.0, 0.8333, 0.364], ["C", 0.0, 0.3333, 0.364], ["H", 0.1667, 0.6667, 0.3407], ["H", 0.3333, 0.0, 0.3407], ["H", 0.1667, 0.1667, 0.3407], ["H", 0.3333, 0.5, 0.3407], ["H", 0.5, 0.8333, 0.3407], ["H", 0.5, 0.3333, 0.3407], ["H", 0.6667, 0.6667, 0.3407], ["H", 0.8333, 0.0, 0.3407], ["H", 0.6667, 0.1667, 0.3407], ["H", 0.8333, 0.5, 0.3407], ["H", 0.0, 0.8333, 0.3407], ["H", 0.0, 0.3333, 0.3407], ["Si", 0.9981, 0.4987, 0.9998], ["Si", 0.1669, 0.8328, 0.0014], ["Si", 0.0021, 0.9998, 0.0009], ["Si", 0.1669, 0.3294, 0.0004], ["Si", 0.3373, 0.6664, 0.9979], ["Si", 0.3345, 0.1658, 0.0003], ["Si", 0.5019, 0.5014, 0.9994], ["Si", 0.6677, 0.8337, 0.0002], ["Si", 0.4987, 1.0, 0.9991], ["Si", 0.6696, 0.3307, 1.0], ["Si", 0.8396, 0.6721, 0.9996], ["Si", 0.8384, 0.1675, 0.0027], ["C", 0.1688, 0.6648, 0.0123], ["C", 0.3346, 0.9998, 0.014], ["C", 0.1685, 0.1658, 0.0144], ["C", 0.3341, 0.499, 0.0129], ["C", 0.5006, 0.8343, 0.0128], ["C", 0.5032, 0.3347, 0.0128], ["C", 0.6688, 0.667, 0.0128], ["C", 0.834, 0.9984, 0.0141], ["C", 0.6675, 0.164, 0.0138], ["C", 0.8332, 0.5012, 0.0133], ["C", 0.0023, 0.8346, 0.0151], ["C", 0.0041, 0.3359, 0.0145], ["Si", 0.1672, 0.6658, 0.0543], ["Si", 0.3336, 0.0, 0.0549], ["Si", 0.167, 0.1662, 0.0551], ["Si", 0.3331, 0.4998, 0.0544], ["Si", 0.4998, 0.8336, 0.0544], ["Si", 0.5008, 0.334, 0.0545], ["Si", 0.667, 0.6663, 0.0545], ["Si", 0.8331, 0.9991, 0.0552], ["Si", 0.6662, 0.1656, 0.0549], ["Si", 0.833, 0.5003, 0.0546], ["Si", 0.0003, 0.8337, 0.0554], ["Si", 0.0014, 0.3344, 0.0552], ["C", 0.1667, 0.5, 0.0685], ["C", 0.3333, 0.8333, 0.0685], ["C", 0.1667, 1.0, 0.0685], ["C", 0.3333, 0.3333, 0.0685], ["C", 0.5, 0.6667, 0.0685], ["C", 0.5, 0.1667, 0.0685], ["C", 0.6667, 0.5, 0.0685], ["C", 0.8333, 0.8333, 0.0685], ["C", 0.6667, 1.0, 0.0685], ["C", 0.8333, 0.3333, 0.0685], ["C", 0.0, 0.6667, 0.0685], ["C", 0.0, 0.1667, 0.0685], ["Si", 0.1667, 0.5, 0.1098], ["Si", 0.3333, 0.8333, 0.1098], ["Si", 0.1667, 1.0, 0.1098], ["Si", 0.3333, 0.3333, 0.1098], ["Si", 0.5, 0.6667, 0.1098], ["Si", 0.5, 0.1667, 0.1098], ["Si", 0.6667, 0.5, 0.1098], ["Si", 0.8333, 0.8333, 0.1098], ["Si", 0.6667, 1.0, 0.1098], ["Si", 0.8333, 0.3333, 0.1098], ["Si", 0.0, 0.6667, 0.1098], ["Si", 0.0, 0.1667, 0.1098], ["C", 0.1667, 0.6667, 0.1235], ["C", 0.3333, 0.0, 0.1235], ["C", 0.1667, 0.1667, 0.1235], ["C", 0.3333, 0.5, 0.1235], ["C", 0.5, 0.8333, 0.1235], ["C", 0.5, 0.3333, 0.1235], ["C", 0.6667, 0.6667, 0.1235], ["C", 0.8333, 0.0, 0.1235], ["C", 0.6667, 0.1667, 0.1235], ["C", 0.8333, 0.5, 0.1235], ["C", 0.0, 0.8333, 0.1235], ["C", 0.0, 0.3333, 0.1235], ["Si", 0.1667, 0.6667, 0.1646], ["Si", 0.3333, 0.0, 0.1646], ["Si", 0.1667, 0.1667, 0.1646], ["Si", 0.3333, 0.5, 0.1646], ["Si", 0.5, 0.8333, 0.1646], ["Si", 0.5, 0.3333, 0.1646], ["Si", 0.6667, 0.6667, 0.1646], ["Si", 0.8333, 0.0, 0.1646], ["Si", 0.6667, 0.1667, 0.1646], ["Si", 0.8333, 0.5, 0.1646], ["Si", 0.0, 0.8333, 0.1646], ["Si", 0.0, 0.3333, 0.1646], ["C", 1.0, 0.5, 0.1782], ["C", 0.1667, 0.8333, 0.1782], ["C", 0.0, 0.0, 0.1782], ["C", 0.1667, 0.3333, 0.1782], ["C", 0.3333, 0.6667, 0.1782], ["C", 0.3333, 0.1667, 0.1782], ["C", 0.5, 0.5, 0.1782], ["C", 0.6667, 0.8333, 0.1782], ["C", 0.5, 1.0, 0.1782], ["C", 0.6667, 0.3333, 0.1782], ["C", 0.8333, 0.6667, 0.1782], ["C", 0.8333, 0.1667, 0.1782], ["Si", 1.0, 0.5, 0.2195], ["Si", 0.1667, 0.8333, 0.2195], ["Si", 0.0, 0.0, 0.2195], ["Si", 0.1667, 0.3333, 0.2195], ["Si", 0.3333, 0.6667, 0.2195], ["Si", 0.3333, 0.1667, 0.2195], ["Si", 0.5, 0.5, 0.2195], ["Si", 0.6667, 0.8333, 0.2195], ["Si", 0.5, 1.0, 0.2195], ["Si", 0.6667, 0.3333, 0.2195], ["Si", 0.8333, 0.6667, 0.2195], ["Si", 0.8333, 0.1667, 0.2195], ["C", 0.1667, 0.6667, 0.2332], ["C", 0.3333, 0.0, 0.2332], ["C", 0.1667, 0.1667, 0.2332], ["C", 0.3333, 0.5, 0.2332], ["C", 0.5, 0.8333, 0.2332], ["C", 0.5, 0.3333, 0.2332], ["C", 0.6667, 0.6667, 0.2332], ["C", 0.8333, 0.0, 0.2332], ["C", 0.6667, 0.1667, 0.2332], ["C", 0.8333, 0.5, 0.2332], ["C", 0.0, 0.8333, 0.2332], ["C", 0.0, 0.3333, 0.2332], ["H", 0.1667, 0.6667, 0.2566], ["H", 0.3333, 0.0, 0.2566], ["H", 0.1667, 0.1667, 0.2566], ["H", 0.3333, 0.5, 0.2566], ["H", 0.5, 0.8333, 0.2566], ["H", 0.5, 0.3333, 0.2566], ["H", 0.6667, 0.6667, 0.2566], ["H", 0.8333, 0.0, 0.2566], ["H", 0.6667, 0.1667, 0.2566], ["H", 0.8333, 0.5, 0.2566], ["H", 0.0, 0.8333, 0.2566], ["H", 0.0, 0.3333, 0.2566], ["O", 0.1426, 0.4927, 0.683], ["O", 0.9434, 0.6586, 0.85], ["O", 0.8077, 0.1482, 0.635], ["Ta", 0.4376, 0.8066, 0.7165], ["O", 0.2197, 0.2874, 0.7411], ["Ta", 0.1078, 0.5934, 0.7725], ["O", 0.1111, 0.5492, 0.8768], ["O", 0.258, 0.7494, 0.7438], ["N", 0.1548, 0.2224, 0.9098], ["O", 0.361, 0.3692, 0.8028], ["O", 0.7748, 0.6824, 0.6793], ["O", 0.1584, 0.3019, 0.6335], ["Ta", 0.6962, 0.442, 0.769], ["O", 0.5001, 0.1621, 0.843], ["O", 0.3273, 0.166, 0.6332], ["O", 0.0283, 0.3629, 0.9238], ["Ta", 0.4088, 0.0862, 0.9341], ["Ta", 0.6603, 0.5102, 0.6558], ["O", 0.77, 0.3808, 0.9088], ["O", 0.6311, 0.8026, 0.8009], ["O", 0.3618, 0.6696, 0.9624], ["O", 0.5736, 0.383, 0.6861], ["N", 0.999, 0.0012, 0.9632], ["O", 0.5971, 0.306, 0.7387], ["O", 0.299, 0.5845, 0.7799], ["O", 0.3838, 0.1114, 0.7912], ["O", 0.9291, 0.899, 0.85], ["O", 0.6257, 0.0012, 0.841], ["Ta", 0.3677, 0.2238, 0.8237], ["O", 0.795, 0.3414, 0.8538], ["O", 0.5143, 0.5123, 0.6336], ["N", 0.0409, 0.9685, 0.6887], ["O", 0.6054, 0.8985, 0.6906], ["O", 0.6706, 0.768, 0.8619], ["Ta", 0.2956, 0.9316, 0.7652], ["O", 0.833, 0.6652, 0.6301], ["O", 0.433, 0.0033, 0.7296], ["O", 0.1649, 0.3069, 0.9644], ["O", 0.6598, 0.8236, 0.9642], ["O", 0.0522, 0.5061, 0.8107], ["Hf", 0.1703, 0.1539, 0.6588], ["O", 0.1383, 0.8141, 0.6339], ["O", 0.0093, 0.9844, 0.633], ["O", 0.1447, 0.7803, 0.787], ["N", 0.3664, 0.5182, 0.9078], ["O", 0.1178, 0.3089, 0.8594], ["Ta", 0.7539, 0.9691, 0.7688], ["O", 0.229, 0.9664, 0.9187], ["Ta", 0.5742, 0.0952, 0.8079], ["O", 0.5412, 0.8437, 0.9089], ["Ta", 0.1648, 0.4177, 0.8935], ["O", 0.8497, 0.0732, 0.8644], ["O", 0.6796, 0.3109, 0.9644], ["O", 0.6409, 0.3164, 0.8004], ["O", 0.4832, 0.0058, 0.9629], ["O", 0.9528, 0.9547, 0.9084], ["O", 0.0118, 0.515, 0.6324], ["Hf", 0.0551, 0.0993, 0.8705], ["O", 0.4653, 0.2737, 0.9133], ["N", 0.8012, 0.1211, 0.9179], ["N", 0.7247, 0.1175, 0.7818], ["O", 0.1762, 0.0009, 0.7483], ["Ta", 0.837, 0.3271, 0.9398], ["O", 0.9143, 0.0354, 0.7409], ["O", 0.8626, 0.1812, 0.9674], ["O", 0.4421, 0.3507, 0.8585], ["O", 0.0731, 0.4499, 0.742], ["Ta", 0.6391, 0.0051, 0.6555], ["O", 0.9058, 0.5429, 0.7657], ["Ta", 0.1635, 0.6441, 0.6598], ["O", 0.3121, 0.6676, 0.6321], ["O", 0.4382, 0.919, 0.7913], ["Ta", 0.9845, 0.1361, 0.9366], ["Hf", 0.8453, 0.7344, 0.8798], ["O", 0.4931, 0.507, 0.9628], ["Ta", 0.5246, 0.6978, 0.9359], ["N", 0.61, 0.554, 0.7757], ["Hf", 0.3412, 0.3345, 0.9373], ["Ta", 0.4587, 0.5814, 0.7956], ["Ta", 0.1976, 0.4257, 0.7176], ["Ta", 0.7653, 0.9198, 0.8329], ["O", 0.3233, 0.7911, 0.6836], ["O", 0.6017, 0.1404, 0.6804], ["O", 0.6794, 0.3713, 0.6325], ["Ta", 0.9675, 0.8039, 0.6638], ["O", 0.031, 0.6886, 0.6815], ["O", 0.6549, 0.6705, 0.9124], ["O", 0.4905, 0.9881, 0.6317], ["O", 0.5853, 0.8505, 0.7463], ["O", 0.5497, 0.1028, 0.8975], ["O", 0.3123, 0.1562, 0.6959], ["Hf", 0.5132, 0.5593, 0.8722], ["Ta", 0.666, 0.0192, 0.889], ["O", 0.6557, 0.8567, 0.6331], ["O", 0.4341, 0.5903, 0.836], ["Ta", 0.0981, 0.0916, 0.7245], ["O", 0.8902, 0.9986, 0.801], ["N", 0.3445, 0.1732, 0.9629], ["Ta", 0.9723, 0.5067, 0.8472], ["O", 0.9638, 0.7127, 0.9102], ["O", 0.8668, 0.7015, 0.9644], ["O", 0.1167, 0.2446, 0.6933], ["O", 0.3786, 0.6017, 0.717], ["Hf", 0.6085, 0.3117, 0.8762], ["O", 0.1936, 0.1039, 0.8405], ["Ta", 0.0242, 0.8473, 0.9402], ["O", 0.1585, 0.8338, 0.966], ["O", 0.6876, 0.5291, 0.8713], ["O", 0.9725, 0.4835, 0.9645], ["Ta", 0.4978, 0.1916, 0.7054]]}, "definitions": "The barrier for holes is the channel's valence edge less the insulator's, and that for electrons is the insulator's conduction edge less the channel's. By our own rule, the glass's valence edge passes over one filled level for every 20 anions, which in oxides usually puts it 0.2 to 0.7 eV under the highest, and with nitrogen can put it further. Its conduction edge passes over up to as many empty levels that are spread over fewer than ten atoms.", "run_times": ["r²SCAN and HSE06 on the channel's crystal (8 atoms): 8 s on 16 vCPUs (Intel Xeon).", "melt, quench and vibrations of the glass with PET-MAD, 6 runs (99 atoms): 874 to 940 s each on 4 vCPUs (Intel Xeon).", "r²SCAN relaxation of the glass in the DFT code, 6 runs (99 atoms): 133 to 1,050 s each on 16 vCPUs (AMD EPYC, Intel Xeon).", "levels of the glass in the DFT code, once with HSE06 and twice with dielectric-dependent PBE0, 6 runs (99 atoms): 275 to 479 s each on 16 vCPUs (AMD EPYC, Intel Xeon).", "melt and quench of the insulator on the channel with PET-MAD, 10 runs (278 atoms): 1,269 to 2,013 s each on 16 vCPUs (AMD EPYC).", "r²SCAN relaxation of the stack in the DFT code, 10 runs (374 atoms): 279 to 721 s each on 16 vCPUs (AMD EPYC, Intel Xeon)."]}